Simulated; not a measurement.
{"formula": "Rb2CrSnBr6", "space_group": "I4/mmm", "property": "Bader charges", "method": {"name": "r²SCAN+U+rVV10 (U = 1 eV on Cr), with Bader's analysis of the density", "program": "our DFT code", "known_error": "In our tests on over 100 crystals, our DFT code's and VASP's mean charges of an element differed by 0.01 e in the median, and by about 0.3 e at most, in perchlorates, where our DFT code's match a calculation with all the electrons."}, "notes": ["A Bader charge is not an oxidation state: in a salt it's usually smaller, and in an alloy it also counts how the atoms share the space.", "Our own script averages the atoms' charges, and gives any maximum of the density on a bond between two like atoms of a non-metal or metalloid to those atoms.", "Electrons between the atoms, as in an electride, count as an atom's unless the density has a maximum there.", "The values leave out spin–orbit coupling.", "The remaining notes are on the crystal's structure and ground state.", "r²SCAN+U+rVV10 can choose the wrong magnetic order, or give one to a crystal that really has none.", "With a U, an order of the d orbitals can distort a crystal far more than it really does."], "caution": "The crystal's structure or ground state is in some doubt; see the notes after the results.", "values": {"mean_charges_e": {"Rb": 0.89, "Cr": 1.25, "Sn": 1.22, "Br": -0.71}, "mean_basin_volumes_Å3": {"Rb": 32.0, "Cr": 12.0, "Sn": 21.2, "Br": 39.2}}, "structure": {"cell": {"a": 7.822, "c": 10.86}, "sites": [["Rb", "4d", 0, 0.5, 0.25], ["Cr", "2a", 0, 0, 0], ["Sn", "2b", 0, 0, 0.5], ["Br", "4e", 0, 0, 0.2352], ["Br", "8h", 0.2409, 0.2409, 0]], "relaxed_in": "r²SCAN+U+rVV10 (U = 1 eV on Cr)", "starting_structure": "a calculated one from the Open Quantum Materials Database"}, "ground_state": {"method": "r²SCAN+U+rVV10", "program": "our DFT code", "energy_above_hull_meV_per_atom": 54, "magnetic_order": "antiferromagnetic"}, "notes_on_the_results": {"notes": ["The remaining notes are on the crystal's structure and ground state.", "The crystal's relaxation began in space group Fm-3m with 10 atoms in the primitive cell, and didn't keep that symmetry.", "Against the structure on which the magnetic orders were first compared, the lowest one's relaxation strains the crystal by up to 1.1% and shifts atoms by up to 0.04 Å.", "The crystal comes out as a metal with its U, which suits insulators: a U favours moments, and an order of charges or orbitals that would open a gap can be missed."]}, "run_times": {"this_property": ["Our DFT code, r²SCAN+U+rVV10 single point with Bader charges (20 atoms, 216 k-points, spin-polarised): 98 s on 16 vCPUs (Intel Xeon)."]}}